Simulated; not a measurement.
{"material": "amorphous SiO₂/largely crystalline HfO₂ with an oxide layer of 50% Ca and 50% Dy", "family": "dipole layers between amorphous silica and largely crystalline hafnia", "design": {"dopant": "Ca", "codopant": "Dy", "share": 50}, "added_cations_1e14_per_cm2": {"Ca": 3.63, "Dy": 3.63}, "method": "Learned potentials made this structure. NEP89 quenched the two films, and PET-MAD relaxed them, and then, with every mass set to 25 u, melted the middle of the stack at 5000 K, held it at 3200 K for 4.5 ps, cooled it to 1400 K in 9 ps and then to 100 K, and relaxed it. r²SCAN in our DFT code at 500 eV (PAW, Γ point, dipole correction) then relaxed it for up to 12 steps, towards 0.12 eV/Å. Atoms tagged 0 stayed where the potentials put them, and those tagged 2 moved as one body. The undoped stacks' and crystalline oxides' values were calculated beforehand in our DFT code, with the same PAW files. A threshold shift is the vacuum step of a blank, which is the same stack with a layer of HfO₂, less this stack's. The learned potential is poor for open 4f shells, so it melted Y in place of Dy, and only the DFT relaxation tells the two apart. There Dy is trivalent, with its 4f electrons held in the core, so their levels are left out of the gap.", "check_against_measurements": "This method missed its check: for six elements, differences between mean shifts were 0.32 V off, where 0.25 was allowed and predicting no change gives 0.44. That supports a large change's direction, and not its size. The other quantities are unchecked. No measured shift was compared for Ca. Measured with Dy alone, in other stacks: about −0.25 V from a 1 nm cap, of which an unknown share reached the interface (Van Elshocht et al., Journal of Vacuum Science and Technology B 27, 209, 2009).", "limits": "There is no silicon channel, gate metal or fixed charge, and the layer was put at the interface by hand. The potentials have no explicit long-range electrostatics. PET-MAD's energies favour large dipoles more than r²SCAN's do, so it probably exaggerates differences between layers. The slab's free faces can set its gap. The melt's height is fixed by an assumed volume for each oxide, which the added thickness mostly repeats.", "note": "This is one small glass. Its step scatters from glass to glass by 0.6 to 1.2 V, depending on the layer, so only the mean of many is a prediction. A state's shares are as our DFT code divides it among the atoms, and another division would give other shares.", "caution": "Some of these results are doubtful; see the notes after them.", "zero_of_the_shifts": "The blank only adds HfO₂ to HfO₂, which should shift nothing, yet its vacuum step lies 0.26 ± 0.05 V from that of the stack with no layer, for an unknown cause. So the zero of these shifts is unsure by about that much, and those from the blank were mostly more negative than the measured ones.", "threshold_shift_of_all_cells_V": {"mean": -0.68, "standard_error": 0.082, "cells": 128, "mean_from_the_stack_with_no_layer": -0.415}, "r2SCAN": {"vacuum_step_hafnia_less_silica_eV": -0.921, "slab_gap_eV": 3.881, "highest_filled_state_shares": {"O": 0.94, "Si": 0.0, "Hf": 0.02, "Dy": 0.03, "Ca": 0.01}, "lowest_empty_state_shares": {"O": 0.4, "Si": 0.0, "Hf": 0.6, "Dy": 0.0, "Ca": 0.0}, "threshold_shift_V": -0.672, "largest_force_left_eV_per_angstrom": 0.054, "dopants": {"Ca": {"effective_coordination_number": 4.21, "oxygen_bond_angstrom": 2.297, "share_of_its_oxygens_on_Si": 0.31, "share_of_its_oxygens_on_Hf": 0.56}, "Dy": {"effective_coordination_number": 5.13, "oxygen_bond_angstrom": 2.26, "share_of_its_oxygens_on_Si": 0.45, "share_of_its_oxygens_on_Hf": 0.5}}, "Si_O_Si_bridges": 43, "oxygens_on_one_Si": 10, "O_O_bonds": 0}, "structure_from_the_learned_potentials": {"cell_angstrom": [10.5, 10.5, 29.0], "elements": "O O O Si O O Si O O Si Si Si O O Si Si O Si O Si O Si Si Si O O Si O Si O O O Si Si O O Si O O Si O O Si O O O O O O O O O O Si O Si Si O O Si O O O O O O O O Si O O O O O O O Hf Hf Hf Hf Hf Hf O Hf O Hf O O O O Hf O Hf O O O Hf O O Hf O O O O O O Hf Hf O O O O Hf Hf O O O O O O O O O O Hf O O O O O Hf Hf Hf Hf O Hf O Hf O O O O O Hf O O Dy O Ca O Ca O Ca O O Dy O Ca Dy O O Dy", "tags": "100100001000001110111101111100100010100001000010111100110001100001110101211222212111111212221122221122111111212121212111212221212211222212121221111111111111111111", "positions_angstrom": [[8.162, 7.087, 17.579], [1.394, 6.51, 7.479], [8.62, 4.161, 5.222], [0.61, 6.221, 10.838], [8.257, 10.079, 8.762], [5.277, 7.773, 5.694], [3.845, 8.242, 6.262], [9.301, 0.424, 6.66], [5.133, 8.57, 10.019], [4.896, 7.31, 8.972], [1.675, 0.043, 8.848], [8.517, 4.153, 8.35], [9.757, 8.275, 7.393], [2.667, 0.768, 7.81], [8.26, 9.9, 10.43], [7.206, 2.144, 10.925], [4.226, 10.343, 11.798], [6.628, 7.547, 6.548], [4.544, 6.032, 9.863], [3.383, 1.071, 11.135], [4.162, 1.96, 10.032], [7.163, 7.497, 12.335], [4.367, 3.67, 6.265], [4.702, 8.796, 11.578], [9.667, 10.279, 11.125], [6.886, 8.728, 15.845], [9.067, 4.163, 11.127], [2.139, 5.987, 10.467], [2.022, 5.938, 6.097], [6.277, 7.185, 8.114], [7.903, 8.398, 11.076], [3.202, 4.806, 6.13], [3.911, 0.792, 6.8], [8.727, 9.536, 7.311], [6.581, 2.559, 9.487], [3.847, 7.892, 7.866], [8.27, 8.426, 16.537], [3.892, 2.138, 5.842], [4.679, 3.568, 7.854], [0.535, 7.675, 8.2], [0.061, 2.708, 6.391], [8.476, 4.617, 12.577], [7.195, 4.681, 5.892], [7.486, 8.92, 6.48], [1.434, 8.998, 8.444], [0.747, 5.16, 5.38], [5.907, 8.517, 12.639], [3.81, 9.864, 6.019], [10.474, 7.064, 9.599], [8.837, 2.536, 11.135], [3.604, 7.626, 11.837], [2.643, 2.023, 12.2], [7.202, 4.192, 7.43], [10.064, 4.243, 6.041], [6.461, 3.142, 11.976], [3.571, 6.11, 11.201], [5.148, 2.332, 8.782], [7.341, 6.294, 5.831], [0.371, 0.977, 8.646], [6.764, 4.562, 12.822], [2.109, 0.288, 10.395], [2.702, 7.331, 5.507], [9.688, 4.899, 7.493], [8.979, 2.593, 8.466], [5.714, 4.137, 5.414], [0.084, 4.635, 10.955], [3.759, 4.934, 12.255], [8.28, 4.755, 9.832], [9.943, 1.676, 7.515], [9.676, 8.481, 15.764], [5.21, 1.019, 7.796], [7.17, 0.526, 11.018], [9.969, 0.835, 23.778], [6.519, 7.142, 19.821], [1.033, 4.077, 17.87], [1.22, 3.228, 21.762], [2.972, 4.646, 22.244], [1.22, 1.983, 23.35], [8.226, 7.228, 23.353], [10.034, 5.51, 17.924], [6.472, 4.647, 22.243], [8.054, 3.285, 19.642], [0.529, 3.223, 13.522], [8.302, 8.248, 19.698], [1.199, 9.466, 18.106], [2.799, 0.354, 18.445], [6.634, 9.685, 20.084], [8.231, 8.477, 21.771], [2.995, 0.278, 16.497], [1.222, 5.756, 21.963], [9.973, 9.892, 22.256], [1.223, 8.478, 21.77], [1.409, 3.268, 19.61], [8.077, 4.57, 18.142], [9.976, 8.524, 23.733], [2.971, 8.526, 23.726], [8.221, 1.981, 23.348], [2.97, 3.278, 23.718], [5.994, 0.988, 16.637], [2.485, 3.934, 13.491], [9.97, 3.277, 23.723], [4.721, 0.507, 21.959], [0.981, 1.365, 19.233], [9.865, 6.969, 19.694], [6.189, 2.107, 19.488], [1.698, 5.489, 14.437], [4.69, 8.283, 19.604], [6.449, 5.926, 18.239], [4.723, 5.76, 21.955], [8.281, 7.283, 13.449], [6.469, 3.277, 23.714], [3.3, 2.251, 18.864], [2.969, 9.894, 22.252], [6.636, 0.506, 18.389], [2.976, 6.083, 23.772], [2.973, 4.439, 20.17], [8.223, 0.504, 21.964], [9.845, 4.984, 16.043], [2.963, 9.68, 20.138], [3.056, 7.185, 19.626], [2.971, 0.838, 23.774], [1.049, 6.814, 17.815], [1.219, 0.505, 21.965], [4.719, 3.234, 21.76], [6.471, 9.895, 22.252], [6.441, 4.574, 20.108], [6.473, 6.084, 23.771], [2.997, 8.222, 15.591], [8.227, 3.228, 21.762], [8.224, 5.757, 21.959], [10.057, 0.313, 18.298], [4.686, 3.511, 19.551], [4.72, 1.983, 23.344], [4.724, 7.23, 23.35], [9.972, 6.082, 23.776], [9.973, 4.643, 22.248], [8.51, 1.578, 18.689], [1.223, 7.229, 23.354], [8.314, 9.54, 17.903], [6.474, 8.526, 23.723], [9.978, 4.115, 19.993], [4.722, 8.482, 21.767], [6.469, 0.837, 23.772], [1.244, 7.976, 19.522], [6.314, 4.366, 14.31], [3.166, 3.261, 15.143], [4.777, 9.276, 16.157], [5.084, 4.453, 17.801], [2.77, 6.219, 16.438], [0.286, 6.878, 12.246], [5.281, 3.015, 15.811], [4.735, 9.928, 18.343], [9.832, 8.793, 12.86], [0.078, 0.898, 16.53], [9.879, 9.596, 20.094], [1.259, 9.595, 15.655], [0.671, 10.384, 13.664], [0.792, 2.946, 15.905], [10.04, 5.595, 14.032], [6.471, 6.01, 12.043], [5.07, 7.33, 17.68], [0.454, 1.354, 12.223]]}, "structure_after_r2SCAN": {"cell_angstrom": [10.5, 10.5, 29.0], "elements": "O O O Si O O Si O O Si Si Si O O Si Si O Si O Si O Si Si Si O O Si O Si O O O Si Si O O Si O O Si O O Si O O O O O O O O O O Si O Si Si O O Si O O O O O O O O Si O O O O O O O Hf Hf Hf Hf Hf Hf O Hf O Hf O O O O Hf O Hf O O O Hf O O Hf O O O O O O Hf Hf O O O O Hf Hf O O O O O O O O O O Hf O O O O O Hf Hf Hf Hf O Hf O Hf O O O O O Hf O O Dy O Ca O Ca O Ca O O Dy O Ca Dy O O Dy", "tags": "100100001000001110111101111100100010100001000010111100110001100001110101211222212111111212221122221122111111212121212111212221212211222212121221111111111111111111", "positions_angstrom": [[8.349, 7.145, 17.239], [1.394, 6.51, 7.479], [8.62, 4.161, 5.222], [0.599, 6.339, 10.867], [8.257, 10.079, 8.762], [5.277, 7.773, 5.694], [3.845, 8.242, 6.262], [9.301, 0.424, 6.66], [5.12, 8.56, 10.022], [4.896, 7.31, 8.972], [1.675, 0.043, 8.848], [8.517, 4.153, 8.35], [9.757, 8.275, 7.393], [2.667, 0.768, 7.81], [8.219, 9.906, 10.416], [7.187, 2.151, 10.907], [4.209, 10.308, 11.798], [6.628, 7.547, 6.548], [4.506, 6.015, 9.803], [3.397, 1.042, 11.118], [4.18, 1.926, 10.023], [7.138, 7.477, 12.261], [4.367, 3.67, 6.265], [4.687, 8.764, 11.581], [9.61, 10.294, 11.117], [7.113, 8.777, 15.449], [9.015, 4.197, 11.146], [2.105, 5.976, 10.49], [2.022, 5.938, 6.097], [6.277, 7.185, 8.114], [7.831, 8.405, 11.015], [3.202, 4.806, 6.13], [3.911, 0.792, 6.8], [8.727, 9.536, 7.311], [6.586, 2.577, 9.463], [3.847, 7.892, 7.866], [8.464, 8.465, 16.191], [3.892, 2.138, 5.842], [4.679, 3.568, 7.854], [0.535, 7.675, 8.2], [0.061, 2.708, 6.391], [8.375, 4.6, 12.579], [7.195, 4.681, 5.892], [7.486, 8.92, 6.48], [1.434, 8.998, 8.444], [0.747, 5.16, 5.38], [5.894, 8.499, 12.644], [3.81, 9.864, 6.019], [10.452, 7.076, 9.58], [8.814, 2.565, 11.111], [3.612, 7.576, 11.829], [2.663, 2.025, 12.142], [7.202, 4.192, 7.43], [10.064, 4.243, 6.041], [6.41, 3.132, 11.949], [3.572, 6.079, 11.157], [5.148, 2.332, 8.782], [7.341, 6.294, 5.831], [0.371, 0.977, 8.646], [6.671, 4.584, 12.758], [2.111, 0.279, 10.386], [2.702, 7.331, 5.507], [9.688, 4.899, 7.493], [8.979, 2.593, 8.466], [5.714, 4.137, 5.414], [-0.0, 4.792, 11.106], [3.846, 4.857, 12.129], [8.282, 4.774, 9.82], [9.943, 1.676, 7.515], [9.858, 8.5, 15.385], [5.21, 1.019, 7.796], [7.128, 0.538, 10.996], [10.16, 0.88, 23.4], [6.706, 7.183, 19.468], [1.26, 4.187, 17.537], [1.411, 3.273, 21.384], [3.164, 4.691, 21.866], [1.411, 2.028, 22.972], [8.417, 7.273, 22.975], [10.218, 5.562, 17.664], [6.663, 4.692, 21.865], [8.228, 3.321, 19.275], [0.523, 3.237, 13.351], [8.482, 8.29, 19.334], [1.412, 9.523, 17.736], [3.012, 0.404, 18.065], [6.837, 9.737, 19.706], [8.422, 8.522, 21.393], [3.226, 0.3, 16.125], [1.413, 5.801, 21.585], [10.164, 9.937, 21.878], [1.415, 8.522, 21.392], [1.613, 3.313, 19.24], [8.244, 4.625, 17.811], [10.167, 8.569, 23.355], [3.162, 8.571, 23.348], [8.412, 2.026, 22.97], [3.161, 3.323, 23.341], [6.204, 1.008, 16.271], [2.491, 3.918, 13.324], [10.162, 3.322, 23.346], [4.912, 0.552, 21.582], [1.192, 1.425, 18.836], [10.042, 7.011, 19.376], [6.385, 2.167, 19.077], [1.749, 5.534, 14.159], [4.881, 8.334, 19.23], [6.629, 5.97, 17.88], [4.914, 5.805, 21.577], [8.275, 7.206, 13.33], [6.66, 3.322, 23.336], [3.511, 2.304, 18.465], [3.161, 9.939, 21.874], [6.848, 0.55, 18.01], [3.167, 6.128, 23.394], [3.164, 4.487, 19.8], [8.415, 0.549, 21.586], [9.941, 5.001, 15.807], [3.156, 9.732, 19.76], [3.238, 7.248, 19.232], [3.162, 0.882, 23.397], [1.184, 6.907, 17.454], [1.41, 0.55, 21.587], [4.91, 3.279, 21.382], [6.662, 9.94, 21.874], [6.617, 4.623, 19.744], [6.664, 6.129, 23.393], [3.211, 8.192, 15.286], [8.418, 3.273, 21.384], [8.415, 5.802, 21.582], [10.254, 0.353, 17.949], [4.874, 3.56, 19.199], [4.911, 2.028, 22.966], [4.916, 7.275, 22.972], [10.163, 6.127, 23.398], [10.164, 4.688, 21.87], [8.72, 1.633, 18.319], [1.414, 7.274, 22.976], [8.52, 9.582, 17.527], [6.665, 8.571, 23.346], [10.17, 4.166, 19.61], [4.914, 8.527, 21.39], [6.66, 0.882, 23.394], [1.426, 8.045, 19.161], [6.186, 4.449, 14.237], [3.122, 3.293, 15.003], [4.99, 9.249, 15.807], [5.224, 4.529, 17.466], [2.916, 6.18, 16.125], [0.327, 7.119, 12.212], [5.23, 2.966, 15.63], [4.942, 9.98, 17.98], [9.72, 8.901, 12.958], [0.236, 0.881, 16.175], [10.087, 9.627, 19.72], [1.505, 9.567, 15.351], [0.799, 10.397, 13.45], [0.782, 2.974, 15.667], [10.088, 5.62, 13.816], [6.419, 6.015, 11.931], [5.292, 7.412, 17.324], [0.467, 1.361, 12.075]]}, "notes_on_the_results": {"known_limit": "Where our DFT code holds a lanthanide's 4f shell in the core, it uses pslibrary's PAW files with an added f projector. That projector was set by agreement with VASP, so a repeat in VASP isn't wholly independent. "}, "run_times": ["melt and quench of 2 cells with the learned potential PET-MAD, 64 runs (162 atoms): 2,986 to 5,353 s each on 4 vCPUs (AMD EPYC, Intel Xeon).", "r²SCAN relaxation in our DFT code, 128 runs (162 atoms): 137 to 1,012 s each on 16 vCPUs (AMD EPYC, Intel Xeon).", "HSE06 single point in our DFT code, 4 runs (162 atoms): 480 to 729 s each on 16 vCPUs (AMD EPYC)."]}